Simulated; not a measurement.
{"formula": "SrCa3Se4", "space_group": "Cmmm", "property": "relaxed structure and formation energy", "method": {"name": "r²SCAN+rVV10", "program": "dft", "known_error": "On compounds with a large volume per atom in our tests, it missed measured formation enthalpies by 0.06 eV per atom and volumes by 1.7% on average. Its competing phases and elements may have used one too. Put on one zero, their energies agreed within 0.13 meV per atom in nine of ten, but about one magnetic run in fifty ended in another state."}, "notes": ["A learned potential took the relaxation's first steps, and DFT finished it. No distortion of lower symmetry was looked for, except any that an order of spins or orbitals brings, so the crystal may be unstable against one.", "The hull is built from a list of measured and predicted phases of these elements, in the same method. Most of those were relaxed by a learned potential and then loosely by DFT, which in a few left the potential's cell as it was.", "A label such as Ca1 counts that element's sites, in the structure's order.", "The formation energy is relative to fcc Sr (ferromagnetic in r²SCAN+rVV10, unlike the real metal; the moments lower that metal by about 8 meV per Sr atom), fcc Ca and trigonal Se.", "Our list of phases has no other structure of this formula, so none was compared.", "The gap in r²SCAN+rVV10 is typically 20 to 30% too narrow, by our tests."], "structure": {"cell": {"a": 8.481, "b": 11.99, "c": 4.239}, "sites": [["Sr", "2a", 0, 0, 0], ["Ca", "2b", 0.5, 0, 0], ["Ca", "4f", 0.25, 0.25, 0.5], ["Se", "4h", 0.2589, 0, 0.5], ["Se", "4i", 0, 0.2544, 0]], "relaxed_in": "r²SCAN+rVV10", "before_relaxation": {"source": "a calculated one from the Alexandria database", "space_group": "Cmmm", "cell": {"a": 8.556, "b": 12.105, "c": 4.28}, "sites": [["Sr", "2a", 0, 0, 0], ["Ca", "2b", 0.5, 0, 0], ["Ca", "4f", 0.25, 0.25, 0.5], ["Se", "4h", 0.2589, 0, 0.5], ["Se", "4i", 0, 0.2544, 0]]}}, "values": {"formation_energy_eV_per_atom": -2.337, "energy_above_hull_meV_per_atom": 12, "cohesive_energy_eV_per_atom": 4.76, "band_gap_eV": 2.47, "gap_is_direct": true, "least_direct_gap_eV": 2.47, "density_g_per_cm3": 4.04, "volume_Å3_per_atom": 26.94, "magnetic_order": "none", "dimensions_of_bonding": 3, "is_polar": false, "nearest_neighbours_Å": {"Ca–Se": 2.94, "Sr–Se": 3.05}, "neighbours": {"Sr": "6 Se at 3.05 Å [SrSe₆ octahedron]", "Ca1": "6 Se at 2.94 Å [CaSe₆ octahedron]", "Ca2": "6 Se at 3.00 Å [CaSe₆ octahedron]", "Se1": "4 Ca (2 at 2.94 and 2 at 3.00 Å) and 2 Sr at 3.05 Å", "Se2": "5 Ca (1 at 2.94 and 4 at 3.00 Å) and 1 Sr at 3.05 Å"}, "lowest_mixture_of_other_formulas": [{"formula": "CaSe", "space_group": "Fm-3m", "share_of_atoms": 0.75, "formation_energy_eV_per_atom": -2.337, "structure_is_from": "the Materials Project"}, {"formula": "SrSe", "space_group": "Fm-3m", "share_of_atoms": 0.25, "formation_energy_eV_per_atom": -2.388, "structure_is_from": "the Materials Project"}], "energy_above_that_mixture_meV_per_atom": 12}, "notes_on_the_results": {"notes": ["Through its 6 Se, Sr shares edges with 2 Sr and 10 Ca, and corners with 6 Ca. Through its 6 Se, Ca1 shares edges with 2 Sr and 10 Ca, and corners with 6 Sr. Through its 6 Se, Ca2 shares edges with 4 Sr and 8 Ca, and corners with 6 Ca (Ca–Se–Ca 177 to 178°).", "The relaxed crystal is itself among the listed phases, one from Alexandria.", "No moments survive from a start with parallel spins.", "The band gap is direct, at Γ. The conduction bands are as low at the zone-boundary point k = (0, 1, 0.5), to within 0.01 eV. Here k is in the reciprocal axes of the conventional cell."]}, "run_times": {"relaxation_and_ground_state": ["The learned potential PET-MAD, first guess at the structure, which DFT may not use (8 atoms): 15 s on 4 vCPUs (Intel Xeon).", "r²SCAN+rVV10 single point, 2 runs (8 atoms): 16 s (54 k-points, spin-polarised) and 17 s (225 k-points) on 4 vCPUs (AMD EPYC).", "r²SCAN+rVV10 relaxation (8 atoms, 54 k-points, 5 steps): 17 s on 4 vCPUs (AMD EPYC).", "r²SCAN+rVV10 single point with band energies, 2 runs (8 atoms, 54 k-points): 13 s (bands at 21 k-points) and 19 s (bands at 72 k-points) on 4 vCPUs (AMD EPYC).", "Together these used 6.5 vCPU-minutes."]}}